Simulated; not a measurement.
{"defect": "Si in place of Al", "place": "5.2 Å into the amorphous Al₂O₃ from interface 1, amorphous InGaZn₄O₇ under amorphous Al₂O₃", "stack": "amorphous Al₂O₃ on amorphous InGaZn₄O₇", "series": ["Si on the Al site of amorphous Al₂O₃ in a stack of amorphous Al₂O₃ on amorphous InGaZn₄O₇, by its depth at interface 1, amorphous InGaZn₄O₇ under amorphous Al₂O₃"], "model": "The clean cell has 273 atoms and is 11.0 × 11.0 Å in the plane. It repeats 14 Å of amorphous InGaZn₄O₇ and 11 Å of amorphous Al₂O₃, with no vacuum. The periodic stack has 14 Å of amorphous InGaZn₄O₇ and 11 Å of amorphous Al₂O₃, with two abrupt interfaces and no hydrogen. Both glasses were melted and quenched together, with walls to keep their cations from mixing, on the learned potential NEP89, and then annealed on the learned potential PET-MAD, while a restraint kept the layers from polarising along the normal. This one was chosen from 10 that r²SCAN relaxed, by their energies, gaps, built-in fields and odd coordinations. r²SCAN aged it by keeping whichever of 490 local disturbances lowered it, and relaxed its atoms and its period at a fixed area. The disorder of so small a cell leaves a built-in field of about 0.6 V/nm in the amorphous Al₂O₃, in r²SCAN. It is one model of many possible local structures.", "method": "Plane-wave PAW DFT in our DFT code, with waves that fade out about a cutoff of 510 eV and end at 561, the one k-point (¼, ¼, ¼) and 0.01 eV of Gaussian smearing. The meta-GGA r²SCAN and the screened hybrid HSE06 each relaxed all the atoms, at a fixed lattice. The learned potential PET-MAD, which knows no charge, relaxed 48 starts near this site and proposed 11 forms. Rough neutral single points, and then the relaxed states' orbitals, suggested which charges could be stable with the Fermi level between about -0.2 and 4.1 eV on HSE06's scale below. No charge past ±4 was tried, nor past ±2 in a cell that differs from the clean one only by an O atom or an added H. r²SCAN relaxed the likeliest forms, and some that were built by rule, with the charge +1 or 0. In each charge that it held, it also relaxed any new form among the lowest two that another learned potential found from those forms and 32 or more distortions. That search had two rounds, whose starts and forms are counted together, repeats included. The second had more and other distortions, and handed up to twice as many forms to r²SCAN. HSE06 relaxed the lowest of them and further starts, with the charge +1 or 0. Each charge's lowest state was then solved again, in every functional, with a free spin and a search for lower electronic states. A charge counts only if it stays at the defect. Its periodic images are removed by this study's own solution of Komsa and Pasquarello's model, with a Gaussian charge and a fitted dipole between layers of calculated permittivity, lined up at the far atoms. As a check, HSE06 relaxed each state again in a cell of twice the area, without that search. A layer's band edges are calculated apart, in the same functional on a k-mesh, and lined up by the potential at its inner atoms. They are the bulk material's, and lack a thin layer's confinement, though a monolayer's are those of the lone sheet. A crystal's have r²SCAN's shift from spin–orbit coupling, which nothing else has, and a glass's lie in the tails of its bands. No energy has vibrations or temperature.", "known_errors": "Against 10 measured levels of dangling bonds at Si and SiC under SiO₂, HSE06 was 0.58 eV off on average (28% of the gap). That failed our check, as it did no better between like cases than predicting no change. On Si its +1/0 levels were on average 0.31 eV too low (28%), and its 0/−1 levels 0.13 eV too high (12%). On SiC those of a C adatom over a second-layer C, which may not be the measured centre, were 2.01 eV too high (62%). Against 46 measured levels of main-group defects in bulk crystals, placed in the middle of such stacks' channels, HSE06 gave a value for 43, and was 0.13 eV off on average (7% of the gap). That missed our marks, but beat predicting no change between like cases. Against 24 measured levels of transition metals placed likewise, HSE06 was 0.18 eV off on average (13% of the gap). That passed our check. Against 9 measured levels in insulators, which are less surely assigned, HSE06 gave a value for 7, and was 0.54 eV off on average (8% of the insulator's calculated gap), mostly too low. That missed our marks, but beat predicting no change between like cases. Against 36 measured valence offsets at insulators, HSE06 was 0.73 eV off on average (36% of their size), mostly too low. That missed our marks, but beat predicting no change between like cases. HSE06's isotropic hyperfine couplings were a median of 22% from 9 measured ones. That missed our marks, but beat predicting no change between like cases. A 4×4 k-mesh moved r²SCAN's formation energies of seven defects by up to 0.03 eV (about 1%) in a stack on Si that is 12 Å wide, and a Si vacancy's by 0.18 eV (about 5%) in one of 11 Å. The search for forms had one round unless the method says two, and it can miss a lower one, above all in a glass. After one round, a harder search put some charge over 0.1 eV lower in r²SCAN in 18 of 70 random defects, by 0.55 eV on average (19% of those formation energies) and up to 1.3. After two, a third round did so in 8 of 50 others, by 0.47 eV on average (23% of those formation energies) and up to 1.0. A state with fewer than two unpaired electrons had our DFT code's light search for lower electronic states, and its standard one lowered none of 180 such states. In 139 defects, VASP's r²SCAN levels on the same structures differed by 0.02 eV on average (0.8% of the first layer's HSE06 gap).", "notes": ["None of the other charges that were tried gave HSE06 a deep level in that range. This cell can't show a shallow level.", "The defect may have further levels in its own layer's wider gap, since a charge whose orbital lies in the bands of amorphous InGaZn₄O₇ can't be kept on it here."], "conventions": "Edges, levels and orbitals count from each functional's own valence edge of amorphous InGaZn₄O₇, where that layer comes nearest to the defect. A formation energy has the Fermi level there, and exchanges atoms with Si and fcc Al. A solid element has its r²SCAN structure, a dense k-mesh, and no spin unless it's Cr, Mn, Fe, Co or Ni. A hybrid's energy for a metal is a doubtful zero, as the program often warned there of an unstable state, and its search lowered Co and Ni by 0.1 to 0.3 eV an atom. Atoms keep their numbers in the clean stack. The near atoms' places count from the defect's centre, with z across the layers. Each is at its periodic image nearest that, so a bond may cross the cell's edge. An IAO charge is an atom's charge in our DFT code's intrinsic atomic orbitals.", "the_site_in_the_clean_stack_in_HSE06": {"atoms": [{"atom": "Al160", "bonds_angstrom": ["O 1.762", "O 1.770", "O 1.773", "O 1.774"], "bond_angles_degrees": [85.5, 97.6, 108.4, 117.5, 123.4, 126.5], "iao_charge": 1.37}]}, "band_edges_eV": {"HSE06": {"amorphous InGaZn₄O₇": {"valence": 0.0, "conduction": 2.47}, "amorphous Al₂O₃": {"valence": -0.14, "conduction": 5.29}}, "HISS": {"amorphous InGaZn₄O₇": {"valence": 0.0, "conduction": 3.4}, "amorphous Al₂O₃": {"valence": -0.24, "conduction": 6.27}}, "TASK": {"amorphous InGaZn₄O₇": {"valence": 0.0, "conduction": 2.25}, "amorphous Al₂O₃": {"valence": -0.29, "conduction": 5.82}}, "r²SCAN": {"amorphous InGaZn₄O₇": {"valence": 0.0, "conduction": 1.32}, "amorphous Al₂O₃": {"valence": -0.17, "conduction": 4.2}}}, "lowest held charges as the Fermi level rises through the gap of amorphous InGaZn₄O₇": {"HSE06": ["+1"], "HISS": ["+1"], "TASK": ["+1"], "r²SCAN": ["+1"]}, "charge_states": [{"charge": "+1", "formation_energy_eV": {"HSE06": -1.44, "HISS": -1.89, "r²SCAN": -0.45}, "in_HSE06": {"net_spin_moment_mu_B": 0, "atoms": [{"atom": "Si274", "bonds_angstrom": {"O134": 1.63, "O250": 1.632, "O268": 1.654, "O220": 1.655}, "bond_angles_degrees": [90.6, 100.7, 108.7, 115.4, 121.2, 121.5], "iao_charge": 1.79}], "new_bonds_angstrom": {"O134–Si274": 1.63, "O220–Si274": 1.66, "O250–Si274": 1.63, "O268–Si274": 1.65}, "largest_move_of_a_host_atom_angstrom": {"within 5 Å": 0.17, "beyond": 0.1}, "included_correction_for_periodic_images_eV": 0.1, "near_atoms_angstrom": {"Si274": [0.0, 0.0, 0.0], "O134": [-0.96, -1.24, -0.43], "O250": [1.62, -0.19, 0.14], "O268": [-0.82, 0.16, 1.43], "O220": [-0.07, 1.16, -1.18], "Al182": [-2.18, -1.12, 1.18], "Al179": [-1.76, 1.7, -1.68], "Al162": [1.49, 1.47, -2.12], "O199": [0.63, 2.85, 0.84], "Al174": [2.74, -1.07, -1.3], "O137": [-2.37, 0.19, -2.17], "O213": [1.94, -0.15, -2.65], "Al190": [2.8, 0.08, 1.74], "Al161": [-1.4, -2.65, -1.43], "O133": [-0.02, -2.93, 1.71], "O272": [1.97, -1.33, 2.42], "Al171": [1.72, -2.65, 1.31]}}, "change of HSE06's formation energy in a cell of twice the area, eV": 0.06, "higher_forms_without_the_electronic_search": {"HSE06": [{"eV_higher": 0.17, "net_spin_moment_mu_B": 0, "new_bonds_angstrom": {"O133–Al182": 1.86, "O134–Si274": 1.64, "Al179–O230": 1.96, "Al181–O246": 2.19, "O220–Si274": 1.62, "O250–Si274": 1.64, "O268–Si274": 1.66}, "broken_bonds_angstrom": {"Al181–O230": 2.86, "Al182–O227": 3.01}}], "r²SCAN": [{"eV_higher": 0.17, "net_spin_moment_mu_B": 0, "new_bonds_angstrom": {"O133–Al182": 1.87, "O134–Si274": 1.64, "Al179–O230": 1.96, "Al181–O246": 2.17, "O220–Si274": 1.63, "O250–Si274": 1.64, "O268–Si274": 1.66}, "broken_bonds_angstrom": {"Al181–O230": 2.85, "Al182–O227": 2.99}}, {"eV_higher": 1.39, "net_spin_moment_mu_B": 0, "new_bonds_angstrom": {"Zn43–O235": 2.27, "O133–Si274": 1.72, "O134–Si274": 1.56, "Al161–O218": 2.01, "Al176–O220": 1.96, "O250–Si274": 1.66, "O268–Si274": 1.65}, "broken_bonds_angstrom": {"Zn43–O89": 2.68, "O133–Al147": 2.86, "O134–Al182": 3.18, "Al147–O218": 3.05, "Al159–O231": 2.3, "Al173–O201": 2.5, "Al176–O229": 3.09}}]}}], "to_add_to_HSE06's_formation_energies_eV": {"with Al from amorphous Al₂O₃ that is in equilibrium with the element O": -7.49}, "charges_tried_and_not_held": {"HSE06": {"0": "an electron lay in the stack's own empty states, wholly or in part"}, "r²SCAN": {"0": "an electron lay in the stack's own empty states, wholly or in part"}}, "agreement_of_the_functionals": {"formation_energies_of_one_sign": "1 of 1"}, "run_times": ["r²SCAN relaxation in our DFT code (273 atoms): 41 s on 16 vCPUs (AMD EPYC).", "search of the defect's forms with the learned potential PET-MAD, 2 runs (273 atoms): 250 to 374 s each on 16 vCPUs (AMD EPYC).", "r²SCAN single point with a search for lower states in our DFT code (273 atoms): 156 s on 16 vCPUs (AMD EPYC).", "r²SCAN rough single points on the proposed forms in our DFT code, 4 runs (273 atoms): 33 to 363 s each on 16 vCPUs (AMD EPYC 9755, Intel Xeon).", "r²SCAN relaxation in our DFT code, 7 runs (273 atoms): 12 to 21 s each on one H100.", "relaxations with a learned potential, and not DFT, 2 runs (273 atoms): 9 to 11 s each on one shared H100.", "r²SCAN single point with a search for lower states in our DFT code (273 atoms): 14 s on one H100.", "HSE06 relaxation in our DFT code (273 atoms): 400 s on 16 vCPUs (AMD EPYC).", "HSE06 single point with a search for lower states in our DFT code (273 atoms): 607 s on 32 vCPUs (AMD EPYC).", "HSE06 relaxation in our DFT code, 4 runs (273 to 546 atoms): 18 to 62 s each on one H100.", "HSE06 single point with a search for lower states in our DFT code (273 atoms): 40 s on one H100.", "HISS single point with a search for lower states in our DFT code (273 atoms): 55 s on one H100.", "HISS single point with a search for lower states in our DFT code (273 atoms): 625 s on 32 vCPUs (AMD EPYC).", "TASK single point with a search for lower states in our DFT code (273 atoms): 16 s on one H100.", "TASK single point with a search for lower states in our DFT code (273 atoms): 135 s on 16 vCPUs (AMD EPYC).", "HSE06 relaxation in our DFT code (546 atoms): 30 s on one H200."]}